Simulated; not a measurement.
{"formula": "TmCuSb2", "space_group": "P4/nmm", "property": "electric field gradients and quadrupole couplings", "method": {"name": "r²SCAN", "program": "our DFT code", "known_error": "In our tests on 74 crystals, 83 quadrupole couplings of various elements lay typically 10% from the measured ones, and within 25% four times in five, though small ones can be far off."}, "notes": ["The gradients are for atoms at rest. Vzz is the tensor's principal value of largest size. A coupling is the size of eQVzz/h, for the isotope's tabulated quadrupole moment Q (Stone, IAEA, INDC(NDS)-0833, 2021). A site's number counts its element's sites in the structure's order.", "Spin–orbit coupling is left out, which can move the gradients at and beside Sb. In our tests it moved some heavy elements' by next to nothing, and Bi's in Bi₂Se₃ by over half.", "In our tests on five metals of lanthanides with 4f in the core, each relaxed in both codes, our DFT code's and VASP's gradients at atoms other than the lanthanide and Pt differed by up to a quarter, and small ones and their asymmetries by more.", "Any hyperfine field from the 4f moments of Tm is left out.", "The remaining notes are on the crystal's structure and ground state.", "Tm is calculated as trivalent, with its 4f electrons held in the core, so their moment and levels are left out. Its PAW file is pslibrary's, regenerated with an added f projector that was set by agreement with VASP.", "The ground state's values with spin–orbit coupling are our DFT code's without it, plus the changes that VASP finds in r²SCAN, since our DFT code can't add it with our PAW files that hold 4f electrons in the core."], "caution": "Some of these results are doubtful; see the notes after them.", "structure": {"origin_choice": 2, "cell": {"a": 4.23, "c": 9.919}, "sites": [["Tm", "2c", 0.25, 0.25, 0.252], ["Cu", "2a", 0.75, 0.25, 0], ["Sb", "2b", 0.75, 0.25, 0.5], ["Sb", "2c", 0.25, 0.25, 0.8384]], "relaxed_in": "r²SCAN", "starting_structure": "a calculated one from the Materials Project"}, "values": {"sites": {"Tm": {"Vzz_1e21_V_per_m2": null}, "Cu": {"Vzz_1e21_V_per_m2": 0.14, "asymmetry": 0.0, "Vzz_axis": "along c", "isotope": "63Cu", "quadrupole_coupling_size_MHz": 0.728, "highest_NQR_line_MHz": 0.364}, "Sb1": {"Vzz_1e21_V_per_m2": -32.6, "asymmetry": 0.0, "isotope": "121Sb", "quadrupole_coupling_size_MHz": 428, "highest_NQR_line_MHz": 128}, "Sb2": {"Vzz_1e21_V_per_m2": 5.53, "asymmetry": 0.0, "isotope": "121Sb", "quadrupole_coupling_size_MHz": 72.6, "highest_NQR_line_MHz": 21.8}}}, "ground_state": {"method": "r²SCAN", "program": "our DFT code", "energy_above_hull_meV_per_atom": 16, "magnetic_order_without_4f_moments": "none"}, "notes_on_the_results": {"notes": ["In 10²¹ V/m², Vzz comes out as +1.32 (asymmetry 0.00) at Tm. That isn't given as a value, since the 4f electrons are frozen as a round shell, which leaves out their own gradient.", "At Cu, a coarser mesh of k-points changes the gradient by 6%.", "By Löwdin's projections, Cu's d orbitals hold 9.78 electrons, and dxy + dx²−y² − (dxz + dyz)/2 − dz² is +0.02, with z along the axis of Vzz. These counts move charge from anions to cations, so they compare only between sites with like neighbours, and to about 0.03 electron. A positive imbalance makes Vzz more positive, but uneven p orbitals, which aren't counted, often outweigh it.", "At Sb1 and Sb2, a coarser mesh of k-points may change the gradient by up to a quarter, or by 0.04 × 10²¹ V/m² where it is small."]}, "run_times": {"this_property": ["Our DFT code, r²SCAN single point with electric field gradients (8 atoms, 2,250 k-points): 11 s on 16 vCPUs (AMD EPYC).", "Our DFT code, r²SCAN single point with electric field gradients (8 atoms, 1,024 k-points): 32 s on 4 vCPUs (AMD EPYC).", "Our DFT code, r²SCAN single point (8 atoms, 486 k-points): 29 s on 4 vCPUs (AMD EPYC).", "Together these used 7.0 vCPU-minutes."]}}